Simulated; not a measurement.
{"formula": "Zr2Pt3Ga5", "space_group": "Cmc2_1", "property": "orbital make-up of the electronic states", "method": {"name": "r²SCAN, with Löwdin's projections of the states", "program": "our DFT code", "known_error": "In our tests on 61 crystals, our DFT code and VASP agreed within 0.05 eV on a centre and 1 point on a share nine times in ten, but another choice of orbitals often changes a share by 10 to 60% of itself, and typically moves a centre by 0.1 eV, or by 0.3 for an early metal's d and 0.7 for a metal's p."}, "notes": ["Our DFT code projects the states on free atoms' orbitals, made orthogonal by Löwdin's method, and our own script averages over energy, so counts and shares are approximate.", "A shell's centre is the mean energy of the middle 80% of its filled states, over all its element's atoms, and its marks are the means around their 10% and 90% points. Its count includes its share of the bonds, so a formally empty shell has one too.", "Energies are from the Fermi level, and states are counted down to −12 eV, or −17 for Zr 4d, Ga 4s and Ga 4p. A shell may have gaps between its marks, so its centre is a mean and needn't be a level. Weight in a distant band can pull a mark far out, and the centre too.", "Densities of states are of both spins, and are converged to about 5%, except beside narrow peaks and in dips. Those at the Fermi level are averaged over about 0.1 eV, so beside a steep edge they take in its tail.", "The rest of the states lies in shells that aren't named, such as most elements' outer s, or in no orbital, as between the atoms. Most metals' empty p shells aren't projected on, so their neighbours' counts and shares take in part of that weight.", "These states are calculated without spin–orbit coupling, which would split Pt 5d."], "values": {"filled_shells": {"Zr 4d": {"electrons_per_atom": 3.0, "centre_eV": -2.46, "lower_mark_eV": -6.5, "upper_mark_eV": -0.4}, "Pt 5d": {"electrons_per_atom": 8.9, "centre_eV": -4.11, "lower_mark_eV": -5.8, "upper_mark_eV": -2.4}, "Ga 4s": {"electrons_per_atom": 1.1, "centre_eV": -7.05, "lower_mark_eV": -9.8, "upper_mark_eV": -2.1}, "Ga 4p": {"electrons_per_atom": 2.2, "centre_eV": -3.72, "lower_mark_eV": -8.0, "upper_mark_eV": -0.7}}, "states_at_the_fermi_level_per_eV_per_atom": 0.38, "mean_states_per_eV_per_atom_in_ranges_from_the_fermi_level": {"−1.5 to 0 eV": 0.5, "−0.3 to 0 eV": 0.37, "0 to 0.3 eV": 0.35, "0 to 1.5 eV": 0.37}, "shares_at_the_fermi_level_percent": {"Zr 4d": 40, "Ga 4p": 33, "Pt 5d": 14, "Ga 4s": 5, "the rest": 7}, "states_at_the_fermi_level_per_eV_per_atom_of_its_element": {"Zr 4d": 0.76, "Pt 5d": 0.18, "Ga 4s": 0.038, "Ga 4p": 0.25}}, "structure": {"cell": {"a": 4.173, "b": 24.246, "c": 6.686}, "sites": [["Zr", "4a", 0, 0.0195, 0], ["Zr", "4a", 0, 0.3275, 0.0096], ["Pt", "4a", 0, 0.1057, 0.7377], ["Pt", "4a", 0, 0.2768, 0.5261], ["Pt", "4a", 0, 0.4495, 0.7761], ["Ga", "4a", 0, 0.103, 0.3518], ["Ga", "4a", 0, 0.2072, 0.8125], ["Ga", "4a", 0, 0.2083, 0.2352], ["Ga", "4a", 0, 0.3808, 0.4839], ["Ga", "4a", 0, 0.4504, 0.1619]], "relaxed_in": "r²SCAN", "starting_structure": "a calculated one from the Alexandria database"}, "ground_state": {"method": "r²SCAN", "program": "our DFT code", "energy_above_hull_meV_per_atom": 5, "magnetic_order": "none"}, "notes_on_the_results": {"notes": ["Within 1.5 eV of the Fermi level the density of states, per eV and atom and averaged over about 0.1 eV, is highest (0.67) at the upper end of that range. Within 1.5 eV of the Fermi level it is lowest (0.20) at +0.95 eV."]}, "run_times": {"this_property": ["Our DFT code, r²SCAN single point with density of states (20 atoms, 486 k-points, 2,560-point k-mesh for the density of states): 4.5 min on 16 vCPUs (AMD EPYC)."]}}